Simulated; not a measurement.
{"formula": "CeCu2Si2", "space_group": "I4/mmm", "property": "relaxed structure and ground state", "method": {"name": "rev-vdW-DF2", "program": "VASP 6.6.1", "in_general": "The crystal is relaxed with density functional theory in VASP, a plane-wave PAW code, using rev-vdW-DF2, a nonlocal van der Waals functional, with spin. DFT starts from a learned potential's guess (PET-MAD or PET-OMat) where that lies near the starting structure, and from the starting structure too where the guess goes far. A few collinear magnetic orders are tried wherever a moment survives, and the relaxation keeps the starting symmetry unless such an order lowers it. All this is at 0 K, for perfectly ordered crystals, without zero-point energy, spin–orbit coupling or a Hubbard U. VASP gives the energies, forces and stresses, and our own optimiser moves the atoms and the cell, with the stress corrected for the finite cutoff.", "caveats": ["A partly filled f shell can have several states, which VASP didn't search, so this one may not be the lowest. We haven't tested this functional against measurements on such crystals."]}, "notes": ["Ce's 4f electrons are in the valence. Functionals often place such levels poorly, and we haven't tested rev-vdW-DF2 on them.", "A partly filled f shell can have several states, which VASP didn't search, so this one may not be the lowest. We haven't tested this functional against measurements on such crystals."], "values": {"volume_Å3_per_atom": 16.24, "density_g_per_cm3": 6.61, "formation_energy_eV_per_atom": -0.564, "band_gap_eV": 0.0, "magnetic_order": "antiferromagnetic", "net_spin_moment_μB_per_formula_unit": 0.0, "largest_atomic_spin_moment_μB": 0.45}, "structure": {"cell": {"a": 4.076, "c": 9.777}, "sites": [["Ce", "2a", 0, 0, 0], ["Cu", "4d", 0, 0.5, 0.25], ["Si", "4e", 0, 0, 0.3791]], "relaxed_in": "rev-vdW-DF2", "starting_structure": "a measured one from the Crystallography Open Database", "before_relaxation": {"space_group": "I4/mmm", "cell": {"a": 4.092, "c": 9.91}, "sites": [["Ce", "2a", 0, 0, 0], ["Cu", "4d", 0, 0.5, 0.25], ["Si", "4e", 0, 0, 0.3794]]}}, "measured": ["Measured at 198 K: a = 4.092 Å and c = 9.910 Å (Cao et al., Crystal Growth & Design, 2011; COD 4500157). The relaxed volume is 2.1% smaller. In the measured cell, the relaxed fractional coordinates put every atom within 0.01 Å of its measured place."], "notes_on_the_results": {"notes": ["Relaxed CeCu₂Si₂: space group I4/mmm, 5 atoms in the primitive cell, 16.24 Å³ per atom, 6.61 g/cm³", "Neighbours: Ce has 8 Si at 3.12 Å and 8 Cu at 3.18 Å [2 more Si at 3.71 Å]. Cu has 4 Si at 2.40 Å, 4 Cu at 2.88 Å and 4 Ce at 3.18 Å. Si has 1 Si at 2.36 Å, 4 Cu at 2.40 Å and 4 Ce at 3.12 Å [1 more Ce at 3.71 Å].", "Formation energy: −0.564 eV per atom, from fcc Ce (space group Fm-3m), fcc Cu (space group Fm-3m) and Si (space group Fd-3m).", "Magnetism: undecided, since the lowest states are too close to rank with confidence. One has a net moment of 0.4 μB per formula unit, and the results here are for another, which is antiferromagnetic, with no net moment. Spins are parallel out to 4.08 Å, and opposed in all of the Ce–Ce pairs at 5.67 Å and in none at 5.76 Å. The spins form alternating (001) layers, 4.9 Å apart. The moments within atomic spheres, whose radii are about 0.4 of each atom's shortest bond and so grow with it, are Ce ±0.45 μB. DFT often gives a metal weak moments that the real one lacks, so these may not be real.", "This is the lowest state found from five collinear starts. On the structure relaxed from parallel spins, rougher runs with fewer k-points give the states these energies in meV per Ce, by the share of Ce–Ce pairs that are opposed: this order (none at 4.08 Å and all at 5.67 Å), −4.8; half at 4.08 Å and half at 5.67 Å, −3.5; no moments, −1.6; all at 4.08 Å and half at 5.67 Å (0.3 μB on Ce), −1.1; parallel (0.3 μB on Ce), 0. With the full k-points, and relaxed only where that promised a gain, this state lies 3.9 meV per Ce below parallel spins. This order promised next to none, so its structure is the one to which the parallel start relaxed.", "Band gap (rev-vdW-DF2): none, so it is a metal. The density of states at the Fermi level, averaged over about 0.1 eV, is 0.88 per eV per atom."]}, "run_times": {"this_calculation": ["VASP, rev-vdW-DF2 single point, 8 runs: from 32 s (5 atoms, 288 k-points, light settings) to 6.3 min (10 atoms, 144 k-points, spin-polarised, light settings) on 16 vCPUs, summing to 19 min.", "The learned potential PET-OMat, finite-difference Hessian to precondition DFT's relaxation (5 atoms): 11 s on 4 vCPUs (Intel Xeon).", "VASP, rev-vdW-DF2 relaxation (5 atoms, 243 k-points, spin-polarised, 4 steps): 2.9 min on 16 vCPUs (AMD EPYC).", "VASP, rev-vdW-DF2 single point with band energies (10 atoms, 288 k-points, bands at 91 k-points, spin-polarised): 3.2 min on 16 vCPUs (AMD EPYC).", "Together these used 6.8 vCPU-hours."]}}